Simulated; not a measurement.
{"formula": "MnAgAu4", "space_group": "P4/mmm", "property": "magnetic ground state among collinear orders", "method": {"name": "r²SCAN", "program": "dft", "known_error": "On metals of V to Ni other than oxides and halides in our tests, it told rightly whether a magnet has a net moment or is an antiferromagnet in 82 of 96, made strong magnets' net moments 14% too large on average, and gave moments to 13 of 22 that have no magnetic order. Its competing phases and elements may have used any of our builds. Put on one zero, their energies agreed within 0.13 meV per atom in nine of ten, but about one magnetic run in fifty ended in another state."}, "notes": ["The moments are spins alone, and a site's is that within a sphere whose radius is about 0.4 of its atom's shortest bond.", "A label such as Au2 counts that element's sites, in the structure's order.", "The values with spin–orbit coupling rest on a further run, with no atom moved and the spins started along c. All the others leave it out.", "Plain r²SCAN's moments in the antiferromagnetic metals that we tested were about right where the measured ones are large, but 1 to 2 μB too high where those are about 2 μB or less. Plain r²SCAN also gives moments, small or large, to many metals that have no magnetic order."], "caution": "Some of these results are doubtful; see the notes after them.", "structure": {"cell": {"a": 3.419, "c": 8.847}, "sites": [["Mn", "1a", 0, 0, 0], ["Ag", "1d", 0.5, 0.5, 0.5], ["Au", "2g", 0, 0, 0.3304], ["Au", "2h", 0.5, 0.5, 0.1587]], "relaxed_in": "r²SCAN", "starting_structure": "a calculated one from the Alexandria database"}, "values": {"magnetic_order": "antiferromagnetic", "kind_of_order_is_decided_in_this_method": true, "net_moment_μB_per_formula_unit": 0.0, "site_moments_μB": {"Mn": [4.24, -4.24], "Au2": [0.05, -0.05]}, "with_spin_orbit": {"sizes_of_spin_moments_μB": {"Mn": 4.24}}, "without_it_on_the_same_k_points": {"sizes_of_spin_moments_μB": {"Mn": 4.25}}, "list_of_orders": [{"order": "the ground state's order (spins opposed in none of the Mn–Mn pairs at 3.44 Å, none at 4.86 Å and all at 8.77 Å)", "energy_meV_per_magnetic_atom": -34}, {"order": "parallel spins", "energy_meV_per_magnetic_atom": 0}, {"order": "spins opposed in half of the Mn–Mn pairs at 3.44 Å, half at 4.86 Å and all at 8.77 Å", "energy_meV_per_magnetic_atom": 25}, {"order": "spins opposed in half of the Mn–Mn pairs at 3.44 Å, all at 4.86 Å and none at 8.77 Å", "energy_meV_per_magnetic_atom": 41}, {"order": "spins opposed in all of the Mn–Mn pairs at 3.44 Å, none at 4.86 Å and none at 8.77 Å", "energy_meV_per_magnetic_atom": 100}]}, "ground_state": {"method": "r²SCAN", "program": "dft", "energy_above_hull_meV_per_atom": 25}, "notes_on_the_results": {"notes": ["By their coarse meshes of k-points, the list's energies can be several meV off.", "In a separate calculation of its elastic constants at 0 K, a strain lowered the structure's energy, so it came out mechanically unstable. These values are for it undistorted.", "Spins are parallel out to 7.65 Å, and opposed in all of the Mn–Mn pairs at 8.85 Å and in all at 9.49 Å. The spins form alternating (001) layers, 8.8 Å apart.", "This is the lowest state found from seven collinear starts. The list's distances and energies, per Mn, are from rougher runs with fewer k-points, on the structure relaxed from parallel spins. With the two compared states relaxed and with the full k-points, this state lies 11.5 meV per Mn below parallel spins. The list leaves out further states, from +101 up.", "The list's differences are far larger than the final runs', so its states probably have other fillings of the orbitals, and those differences aren't couplings of the spins."]}}